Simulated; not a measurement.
{"material": "amorphous SiO₂/largely crystalline HfO₂ with an oxide layer of 50% Lu and 50% Sc", "family": "dipole layers between amorphous silica and largely crystalline hafnia", "design": {"dopant": "Sc", "codopant": "Lu", "share": 50}, "added_cations_1e14_per_cm2": {"Lu": 3.63, "Sc": 3.63}, "method": "Learned potentials made this structure. NEP89 quenched the two films, and PET-MAD relaxed them, and then, with every mass set to 25 u, melted the middle of the stack at 5000 K, held it at 3200 K for 4.5 ps, cooled it to 1400 K in 9 ps and then to 100 K, and relaxed it. r²SCAN at 500 eV (PAW, Γ point, dipole correction) then relaxed it for up to 12 steps, towards 0.12 eV/Å. Atoms tagged 0 stayed where the potentials put them, and those tagged 2 moved as one body. The undoped stacks' and crystalline oxides' values were calculated beforehand in the DFT code, with the same PAW files. A threshold shift is the vacuum step of a blank, which is the same stack with a layer of HfO₂, less this stack's.", "check_against_measurements": "This method missed its check: for six elements, differences between mean shifts were 0.32 V off, where 0.25 was allowed and predicting no change gives 0.44. That supports a large change's direction, and not its size. The other quantities are unchecked. No measured shift was compared for Lu. Measured with Sc alone, in other stacks: −0.05 V for a whole film of its oxide, with fixed charge taken out (Adachi et al., ECS Transactions 11(4), 157, 2007).", "limits": "There is no silicon channel, gate metal or fixed charge, and the layer was put at the interface by hand. The potentials have no explicit long-range electrostatics. PET-MAD's energies favour large dipoles more than r²SCAN's do, so it probably exaggerates differences between layers. The slab's free faces can set its gap. The melt's height is fixed by an assumed volume for each oxide, which the added thickness mostly repeats.", "note": "This is one small glass. Its step scatters from glass to glass by 0.6 to 1.2 V, depending on the layer, so only the mean of many is a prediction. A state's shares are as the DFT code divides it among the atoms, and another division would give other shares.", "zero_of_the_shifts": "The blank only adds HfO₂ to HfO₂, which should shift nothing, yet its vacuum step lies 0.26 ± 0.05 V from that of the stack with no layer, for an unknown cause. So the zero of these shifts is unsure by about that much, and those from the blank were mostly more negative than the measured ones. This layer's mean shift is negative from the blank and positive from the stack with no layer, so the calculation doesn't show which way it moves a threshold.", "threshold_shift_of_all_cells_V": {"mean": -0.151, "standard_error": 0.079, "cells": 128, "mean_from_the_stack_with_no_layer": 0.113}, "r2SCAN": {"vacuum_step_hafnia_less_silica_eV": -2.214, "slab_gap_eV": 3.771, "highest_filled_state_shares": {"O": 0.89, "Si": 0.03, "Hf": 0.0, "Sc": 0.0, "Lu": 0.08}, "lowest_empty_state_shares": {"O": 0.4, "Si": 0.0, "Hf": 0.6, "Sc": 0.01, "Lu": 0.0}, "threshold_shift_V": 0.948, "largest_force_left_eV_per_angstrom": 0.119, "dopants": {"Lu": {"effective_coordination_number": 5.05, "oxygen_bond_angstrom": 2.177, "share_of_its_oxygens_on_Si": 0.71, "share_of_its_oxygens_on_Hf": 0.38}, "Sc": {"effective_coordination_number": 4.88, "oxygen_bond_angstrom": 2.093, "share_of_its_oxygens_on_Si": 0.36, "share_of_its_oxygens_on_Hf": 0.64}}, "Si_O_Si_bridges": 38, "oxygens_on_one_Si": 20, "O_O_bonds": 0}, "structure_from_the_learned_potentials": {"cell_angstrom": [10.5, 10.5, 29.0], "elements": "O O Si O O O O O O Si Si O Si Si Si O O O Si O O O Si O O O Si Si O O Si O O O Si O Si O O Si O O O O O Si O Si O Si Si O O Si Si Si O O O O O Si O O O O Si Si O O O O Hf O O Hf Hf O O Hf O O O Hf O O O O O O O O O Hf O O O Hf Hf O O Hf O Hf O O Hf O Hf O Hf O O O Hf O Hf Hf O O O O O Hf Hf O Hf Hf Hf Hf O O O O O O Hf O O O O Hf O O Sc O Lu O O Lu O O Lu Sc O O O O Sc O Lu O Sc O", "tags": "01111011100000101111101111100001011011100010001001100011011011101101010121122121111122211211222211222111122221212111122222112112111111221122222211111111111111111111", "positions_angstrom": [[4.499, 5.243, 8.126], [2.712, 2.999, 12.611], [6.131, 2.859, 15.304], [9.148, 8.329, 9.571], [4.628, 8.676, 12.054], [5.368, 9.921, 7.956], [6.421, 6.267, 13.34], [0.239, 7.398, 12.575], [9.806, 3.028, 9.537], [0.792, 3.009, 8.777], [7.914, 2.068, 6.502], [8.447, 5.785, 8.636], [2.76, 0.124, 5.762], [0.438, 2.083, 5.992], [9.037, 6.705, 9.856], [2.792, 8.955, 5.349], [9.009, 0.546, 10.178], [0.072, 6.277, 10.202], [9.258, 2.074, 10.74], [6.034, 4.036, 14.163], [2.354, 7.499, 11.028], [0.823, 3.657, 5.607], [3.848, 8.076, 10.779], [6.086, 1.398, 9.858], [1.514, 5.257, 12.151], [8.925, 9.163, 12.082], [2.074, 9.847, 14.123], [3.788, 9.513, 8.15], [1.086, 4.467, 8.058], [6.609, 2.054, 5.497], [2.963, 7.455, 6.179], [4.806, 6.787, 10.248], [4.731, 3.863, 5.872], [5.782, 4.133, 10.376], [4.622, 5.202, 9.759], [4.02, 1.155, 5.344], [2.897, 4.443, 12.001], [9.48, 4.787, 13.72], [6.939, 9.348, 10.496], [8.201, 5.135, 7.179], [9.337, 1.757, 5.749], [6.716, 5.608, 6.61], [10.251, 1.986, 11.976], [8.079, 3.522, 7.206], [2.84, 0.066, 7.381], [6.01, 0.874, 8.372], [1.233, 5.411, 15.23], [5.057, 2.26, 6.03], [9.622, 5.495, 6.408], [10.041, 8.703, 13.174], [6.164, 2.588, 10.921], [3.342, 8.028, 7.656], [1.396, 0.926, 5.302], [5.08, 5.308, 6.597], [10.232, 4.779, 15.127], [5.16, 5.446, 13.945], [7.493, 1.018, 7.693], [4.84, 10.08, 15.674], [5.409, 1.976, 12.174], [1.676, 6.366, 6.196], [3.275, 4.625, 10.411], [8.508, 9.538, 10.489], [1.794, 2.379, 9.858], [4.261, 6.503, 5.799], [3.605, 9.353, 9.761], [7.811, 2.845, 11.265], [0.707, 5.04, 6.546], [1.062, 6.617, 11.441], [0.707, 1.94, 7.574], [2.449, 8.327, 14.528], [5.08, 1.998, 7.643], [4.358, 6.025, 15.208], [8.968, 4.766, 22.159], [5.403, 0.027, 20.057], [6.673, 0.066, 17.657], [3.716, 2.179, 23.265], [7.216, 2.18, 23.267], [7.142, 3.328, 16.469], [5.466, 6.128, 23.64], [0.149, 1.362, 16.377], [1.924, 10.113, 20.024], [3.53, 10.312, 17.957], [8.957, 5.052, 20.015], [9.205, 7.635, 16.518], [0.212, 8.902, 21.883], [8.969, 3.324, 23.689], [3.716, 8.901, 21.88], [1.803, 0.257, 15.463], [0.469, 4.735, 18.148], [3.72, 6.18, 21.681], [3.495, 7.709, 17.414], [0.839, 7.732, 16.898], [7.211, 8.9, 21.882], [8.961, 10.014, 22.166], [7.214, 6.182, 21.681], [8.962, 0.88, 23.639], [3.73, 5.029, 17.95], [1.946, 8.904, 18.161], [5.464, 10.018, 22.169], [7.221, 3.651, 21.873], [1.965, 3.321, 23.683], [0.2, 0.877, 19.557], [3.095, 0.212, 13.211], [5.641, 3.821, 18.019], [7.03, 2.726, 19.008], [0.217, 6.182, 21.68], [5.469, 4.768, 22.158], [5.465, 0.883, 23.646], [0.213, 7.425, 23.269], [8.921, 10.445, 20.014], [3.715, 7.426, 23.269], [4.182, 2.595, 18.811], [8.96, 8.57, 23.694], [1.808, 2.176, 19.744], [0.218, 6.132, 19.536], [9.129, 0.403, 15.698], [7.248, 6.437, 19.521], [0.215, 2.178, 23.263], [1.964, 6.126, 23.636], [3.719, 3.65, 21.871], [1.965, 0.879, 23.636], [0.212, 0.931, 21.68], [6.408, 1.452, 14.626], [7.159, 0.806, 19.403], [7.211, 7.425, 23.27], [1.903, 7.442, 19.525], [2.214, 3.658, 18.416], [1.964, 10.013, 22.164], [2.563, 6.805, 15.739], [3.836, 6.394, 19.44], [9.111, 7.255, 18.693], [9.8, 2.059, 18.218], [2.094, 5.002, 20.076], [0.524, 10.336, 17.856], [3.722, 0.931, 21.682], [1.964, 8.569, 23.692], [3.57, 0.942, 19.656], [2.024, 2.308, 16.967], [7.212, 0.931, 21.683], [0.217, 3.651, 21.869], [5.462, 8.572, 23.698], [1.968, 4.765, 22.158], [8.965, 6.128, 23.638], [5.467, 3.326, 23.684], [5.192, 0.257, 13.246], [9.252, 5.687, 16.164], [6.676, 8.085, 12.169], [7.05, 5.338, 17.955], [5.457, 5.069, 19.973], [1.743, 1.481, 11.719], [10.106, 3.295, 15.831], [9.434, 8.31, 14.618], [8.85, 3.957, 17.71], [3.597, 1.06, 16.295], [5.565, 7.579, 19.156], [6.703, 9.558, 13.656], [8.092, 6.424, 11.166], [7.313, 8.323, 16.529], [5.406, 8.979, 17.325], [4.092, 5.239, 12.767], [7.862, 4.815, 12.542], [4.763, 2.817, 16.22], [7.294, 10.234, 15.461], [0.687, 9.881, 13.236]]}, "structure_after_r2SCAN": {"cell_angstrom": [10.5, 10.5, 29.0], "elements": "O O Si O O O O O O Si Si O Si Si Si O O O Si O O O Si O O O Si Si O O Si O O O Si O Si O O Si O O O O O Si O Si O Si Si O O Si Si Si O O O O O Si O O O O Si Si O O O O Hf O O Hf Hf O O Hf O O O Hf O O O O O O O O O Hf O O O Hf Hf O O Hf O Hf O O Hf O Hf O Hf O O O Hf O Hf Hf O O O O O Hf Hf O Hf Hf Hf Hf O O O O O O Hf O O O O Hf O O Sc O Lu O O Lu O O Lu Sc O O O O Sc O Lu O Sc O", "tags": "01111011100000101111101111100001011011100010001001100011011011101101010121122121111122211211222211222111122221212111122222112112111111221122222211111111111111111111", "positions_angstrom": [[4.499, 5.243, 8.126], [2.61, 3.151, 12.653], [5.933, 3.188, 15.166], [9.05, 8.457, 9.392], [4.548, 8.781, 12.04], [5.368, 9.921, 7.956], [6.27, 6.508, 13.184], [0.179, 7.516, 12.538], [9.809, 3.106, 9.524], [0.792, 3.009, 8.777], [7.914, 2.068, 6.502], [8.447, 5.785, 8.636], [2.76, 0.124, 5.762], [0.438, 2.083, 5.992], [8.969, 6.85, 9.756], [2.792, 8.955, 5.349], [8.998, 0.668, 10.097], [0.009, 6.481, 10.109], [9.216, 2.174, 10.716], [5.81, 4.291, 13.971], [2.295, 7.573, 11.025], [0.823, 3.657, 5.607], [3.788, 8.14, 10.774], [6.06, 1.487, 9.833], [1.338, 5.301, 11.995], [8.873, 9.283, 11.925], [1.927, 10.016, 14.105], [3.788, 9.513, 8.15], [1.086, 4.467, 8.058], [6.609, 2.054, 5.497], [2.963, 7.455, 6.179], [4.735, 6.863, 10.226], [4.731, 3.863, 5.872], [5.793, 4.275, 10.405], [4.587, 5.279, 9.751], [4.02, 1.155, 5.344], [2.769, 4.565, 11.96], [9.282, 5.129, 13.558], [6.882, 9.509, 10.357], [8.201, 5.135, 7.179], [9.337, 1.757, 5.749], [6.716, 5.608, 6.61], [10.182, 2.092, 11.975], [8.079, 3.522, 7.206], [2.84, 0.066, 7.381], [6.01, 0.874, 8.372], [1.043, 5.732, 15.142], [5.057, 2.26, 6.03], [9.622, 5.495, 6.408], [9.972, 8.855, 13.036], [6.118, 2.684, 10.877], [3.342, 8.028, 7.656], [1.396, 0.926, 5.302], [5.08, 5.308, 6.597], [10.018, 5.15, 14.971], [4.996, 5.734, 13.806], [7.493, 1.018, 7.693], [4.642, 10.45, 15.483], [5.281, 2.135, 12.104], [1.676, 6.366, 6.196], [3.256, 4.656, 10.398], [8.454, 9.667, 10.329], [1.801, 2.399, 9.856], [4.261, 6.503, 5.799], [3.556, 9.404, 9.75], [7.763, 2.924, 11.224], [0.707, 5.04, 6.546], [0.968, 6.728, 11.38], [0.707, 1.94, 7.574], [2.286, 8.541, 14.632], [5.08, 1.998, 7.643], [4.278, 6.328, 15.12], [8.682, 5.309, 21.925], [5.125, 0.565, 19.824], [6.473, 0.525, 17.462], [3.43, 2.722, 23.03], [6.93, 2.723, 23.032], [6.907, 3.776, 16.297], [5.179, 6.672, 23.405], [-0.075, 1.759, 16.188], [1.679, 10.629, 19.8], [3.298, 10.827, 17.737], [8.698, 5.562, 19.792], [8.994, 8.004, 16.367], [-0.074, 9.446, 21.649], [8.683, 3.867, 23.454], [3.43, 9.445, 21.646], [1.553, 0.509, 15.365], [0.165, 5.178, 17.974], [3.434, 6.723, 21.447], [3.303, 8.185, 17.335], [0.564, 7.996, 16.974], [6.924, 9.444, 21.647], [8.675, 10.558, 21.932], [6.928, 6.725, 21.447], [8.676, 1.423, 23.405], [3.296, 5.612, 17.593], [1.711, 9.377, 17.977], [5.178, 10.562, 21.935], [6.935, 4.195, 21.639], [1.679, 3.865, 23.448], [-0.078, 1.334, 19.34], [2.99, 0.384, 13.245], [5.386, 4.301, 17.813], [6.739, 3.221, 18.816], [-0.069, 6.726, 21.445], [5.183, 5.311, 21.924], [5.179, 1.426, 23.411], [-0.073, 7.968, 23.035], [8.641, 10.923, 19.813], [3.429, 7.969, 23.035], [3.865, 3.21, 18.668], [8.674, 9.113, 23.459], [1.498, 2.665, 19.496], [-0.021, 6.67, 19.271], [9.004, 0.711, 15.476], [7.002, 6.951, 19.29], [-0.071, 2.722, 23.029], [1.678, 6.67, 23.401], [3.433, 4.194, 21.637], [1.678, 1.423, 23.402], [-0.074, 1.474, 21.446], [6.274, 1.776, 14.546], [6.9, 1.299, 19.192], [6.925, 7.969, 23.036], [1.676, 7.984, 19.417], [1.906, 4.129, 18.164], [1.678, 10.557, 21.93], [2.489, 6.953, 15.787], [3.552, 6.909, 19.217], [8.815, 7.768, 18.543], [9.488, 2.466, 18.003], [1.843, 5.51, 19.827], [0.252, 10.757, 17.676], [3.436, 1.474, 21.448], [1.678, 9.112, 23.458], [3.296, 1.484, 19.412], [1.803, 2.719, 16.736], [6.926, 1.475, 21.448], [-0.069, 4.195, 21.635], [5.176, 9.116, 23.464], [1.682, 5.309, 21.924], [8.679, 6.672, 23.403], [5.181, 3.869, 23.45], [5.06, 0.467, 13.236], [9.026, 6.068, 15.991], [6.632, 8.338, 12.103], [6.785, 5.817, 17.748], [5.125, 5.568, 19.708], [1.678, 1.583, 11.737], [9.863, 3.678, 15.68], [9.325, 8.579, 14.485], [8.582, 4.402, 17.555], [3.337, 1.443, 16.008], [5.331, 8.093, 18.985], [6.627, 9.847, 13.562], [8.004, 6.638, 11.061], [7.109, 8.737, 16.411], [5.197, 9.433, 17.17], [3.839, 5.519, 12.73], [7.66, 5.006, 12.355], [4.551, 3.168, 16.067], [7.174, 10.596, 15.339], [0.635, 10.015, 13.088]]}, "run_times": ["melt and quench of 2 cells with the learned potential PET-MAD, 64 runs (164 atoms): 2,068 to 5,318 s each on 4 vCPUs (AMD EPYC, Intel Xeon).", "r²SCAN relaxation, 128 runs (164 atoms): 130 to 958 s each on 16 vCPUs (AMD EPYC, Intel Xeon).", "HSE06 single point, 4 runs (164 atoms): 495 to 709 s each on 16 vCPUs (AMD EPYC)."]}